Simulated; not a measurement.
{"formula": "ZnGa2O4", "space_group": "Fd-3m", "property": "the electronic and static permittivities, Born charges and optical vibrations at Γ", "method": {"name": "the dielectric response, starting from the crystal as relaxed in revPBE+D3", "program": "our DFT code", "run_in": "revPBE+D3", "as_run": ["Our DFT code calculated the response to a field and the vibrations at Γ by perturbation theory in revPBE+D3, for the relaxed crystal."], "by_quantity": ["birefringence: revPBE+D3, of the electrons alone, at long wavelengths; in size", "refractive index: revPBE+D3, of the electrons alone, at long wavelengths"], "in_general": "Perturbation theory gives the electronic permittivity and, except in most magnets, the Born charges. Where it can't take the ground state's functional, another stands in. Harmonic vibrations give the ions' part. Against measurements, r²SCAN's electronic permittivity was typically 5% off (HSE06's 2%), at worst 31% high or 66% low, and the top frequency 3%. Across 120 crystals, r²SCAN's static permittivity was typically 4% off below 20, and 21% above. Our DFT code gives the electrons' response and force constants. A repeat uses VASP. Our own scripts take slopes where runs give only forces or Berry phases, impose symmetry and sum rules, find the modes, and apply Gonze and Lee's formulas."}, "notes": ["Our DFT code calculated the response to a field and the vibrations at Γ by perturbation theory in revPBE+D3, for the relaxed crystal."], "structure": {"origin_choice": 2, "cell": {"a": 8.399}, "sites": [["Zn", "8a", 0.125, 0.125, 0.125], ["Ga", "16d", 0.5, 0.5, 0.5], ["O", "32e", 0.2613, 0.2613, 0.2613]], "relaxed_in": "revPBE+D3", "starting_structure": "a calculated one from the Materials Project"}, "values": {"electronic_permittivity": 4.2, "static_permittivity": 11.3, "refractive_index": 2.049, "birefringence": 0, "lowest_optical_vibration_at_Γ_in_cm⁻¹": 125, "highest_vibration_at_Γ_without_the_longitudinal_shift_in_cm⁻¹": 681, "highest_vibration_at_Γ_with_the_longitudinal_shift_in_cm⁻¹": 681}, "notes_on_the_results": {"notes": ["Electronic permittivity ε∞, with the ions held: 4.20. Well below the gap and above the vibrations, the mean gives a refractive index of 2.049.", "Born charges in e, as means over directions: Zn +2.29, Ga +3.09 (principal values +2.79, +2.79 and +3.69), O −2.12 (principal values −2.38, −1.98 and −1.98).", "Static permittivity, with the ions free and the cell held: 11.3. Of the 7.11 that the ions add to the mean, 4.80 comes from the vibration at 378 cm⁻¹ (kinetic energy 66% O and 33% Ga) and 1.51 from that at 320 cm⁻¹ (69% Ga, 20% Zn and 11% O). The lowest vibration that adds 0.1 or more is at 164 cm⁻¹ (53% Zn and 38% Ga), and adds 0.33. The polar vibrations' mean frequency, weighted by what each adds and taken over inverse squares, is 339 cm⁻¹.", "Optical vibrations at Γ, without the longitudinal shift, in cm⁻¹: 125 (×3), 164* (×3), 178 (×3), 206 (×2), 317 (×3), 320* (×3), 350 (×2), 378* (×3), 389, 405 (×3), 448 (×3), 529 (×2), 540* (×3), 580 (×3), 669, 681. Those marked * are infrared-active. The lowest one's kinetic energy is 93% Ga, and the highest one's 100% O. With the field that a long polar wave brings, the polar vibrations reach 642 cm⁻¹ at most, so the highest frequency is still the 681 of one that isn't polar."]}, "run_times": {"this_calculation": ["Our DFT code, revPBE+D3 DFPT Γ-point phonons, permittivity and Born charges with their ground state (14 atoms, 5×5×5 k-mesh, 6×6×6 k-mesh for the field's response in a reduced basis): 2.6 min on 16 vCPUs (Intel Xeon)."]}}